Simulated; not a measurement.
{"formula": "Ni2GeSi", "space_group": "Pmn2_1", "property": "orbital make-up of the electronic states", "method": {"name": "r²SCAN, with Löwdin's projections of the states", "program": "our DFT code", "known_error": "In our tests on 61 crystals, our DFT code and VASP agreed within 0.05 eV on a centre and 1 point on a share nine times in ten, but another choice of orbitals often changes a share by 10 to 60% of itself, and typically moves a centre by 0.1 eV, or by 0.3 for an early metal's d and 0.7 for a metal's p."}, "notes": ["Our DFT code projects the states on free atoms' orbitals, made orthogonal by Löwdin's method, and our own script averages over energy, so counts and shares are approximate.", "A shell's centre is the mean energy of the middle 80% of its filled states, over all its element's atoms, and its marks are the means around their 10% and 90% points. Its count includes its share of the bonds, so a formally empty shell has one too.", "Energies are from the Fermi level, and states are counted down to −12 eV, or −17 for Ge 4s, Ge 4p and Si 3p. A shell may have gaps between its marks, so its centre is a mean and needn't be a level. Weight in a distant band can pull a mark far out, and the centre too.", "Densities of states are of both spins, and are converged to about 5%, except beside narrow peaks and in dips. Those at the Fermi level are averaged over about 0.1 eV, so beside a steep edge they take in its tail.", "The rest of the states lies in shells that aren't named, such as most elements' outer s, or in no orbital, as between the atoms. Most metals' empty p shells aren't projected on, so their neighbours' counts and shares take in part of that weight."], "structure": {"cell": {"a": 3.365, "b": 5.26, "c": 5.691}, "sites": [["Ni", "2a", 0, 0.2319, 0], ["Ni", "2a", 0, 0.7556, 0.1206], ["Ge", "2a", 0, 0.5643, 0.7282], ["Si", "2a", 0, 0.0655, 0.3945]], "relaxed_in": "r²SCAN", "starting_structure": "a calculated one from the Open Quantum Materials Database"}, "values": {"filled_shells": {"Ni 3d": {"electrons_per_atom": 8.9, "centre_eV": -2.82, "lower_mark_eV": -4.5, "upper_mark_eV": -1.5}, "Ge 4s": {"electrons_per_atom": 1.5, "centre_eV": -9.3, "lower_mark_eV": -12.2, "upper_mark_eV": -3.8}, "Ge 4p": {"electrons_per_atom": 2.9, "centre_eV": -4.42, "lower_mark_eV": -9.0, "upper_mark_eV": -1.3}, "Si 3p": {"electrons_per_atom": 2.8, "centre_eV": -4.55, "lower_mark_eV": -9.0, "upper_mark_eV": -1.5}}, "states_at_the_fermi_level_per_eV_per_atom": 0.27, "mean_states_per_eV_per_atom_in_ranges_from_the_fermi_level": {"−1.5 to 0 eV": 0.39, "−0.3 to 0 eV": 0.26, "0 to 0.3 eV": 0.3, "0 to 1.5 eV": 0.34}, "shares_at_the_fermi_level_percent": {"Ni 3d": 51, "Ge 4p": 19, "Si 3p": 16, "Ge 4s": 5, "the rest": 9}, "states_at_the_fermi_level_per_eV_per_atom_of_its_element": {"Ni 3d": 0.27, "Ge 4s": 0.054, "Ge 4p": 0.2, "Si 3p": 0.17}}, "ground_state": {"method": "r²SCAN", "program": "our DFT code", "energy_above_hull_meV_per_atom": 36, "magnetic_order": "none"}, "notes_on_the_results": {"notes": ["Within 1.5 eV of the Fermi level the density of states, per eV and atom and averaged over about 0.1 eV, is highest (0.91) at the lower end of that range. Within 1.5 eV of the Fermi level it is lowest (0.26) at −0.15 eV."]}, "run_times": {"this_property": ["Our DFT code, r²SCAN single point with density of states (8 atoms, 462 k-points, 3,120-point k-mesh for the density of states): 42 s on 16 vCPUs (AMD EPYC)."]}}